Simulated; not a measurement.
{"formula": "SmScO3", "space_group": "Pnma", "property": "orbital make-up of the electronic states", "method": {"name": "r²SCAN, with Löwdin's projections of the states", "program": "our DFT code", "known_error": "In our tests on 61 crystals, our DFT code and VASP agreed within 0.05 eV on a centre and 1 point on a share nine times in ten, but another choice of orbitals often changes a share by 10 to 60% of itself, and typically moves a centre by 0.1 eV, or by 0.3 for an early metal's d and 0.7 for a metal's p."}, "notes": ["Our DFT code projects the states on free atoms' orbitals, made orthogonal by Löwdin's method, and our own script averages over energy, so counts and shares are approximate.", "A shell's centre is the mean energy of the middle 80% of its filled states, over all its element's atoms, and its marks are the means around their 10% and 90% points. Its count includes its share of the bonds, so a formally empty shell has one too.", "What a shell has below the lowest energy that is counted, as in the 2s bands of N, O and F, is left out, so its count can be short.", "Energies are from the valence-band top, and states are counted down to −12 eV. A shell may have gaps between its marks, so its centre is a mean and needn't be a level. Weight in a distant band can pull a mark far out, and the centre too.", "The shares of the highest filled and the lowest empty state are means over any states that are degenerate with them. Those within 0.3 eV can differ, since a flatter band nearby can outweigh that state.", "The rest of the states lies in shells that aren't named, such as most elements' outer s, or in no orbital, as between the atoms. Most metals' empty p shells aren't projected on, so their neighbours' counts and shares take in part of that weight.", "The d shells of Sm and Sc are wide enough to take in part of the neighbours' states, so their weight in the filled states can be too high.", "The remaining notes are on the crystal's structure and ground state.", "Sm is calculated as trivalent, with its 4f electrons held in the core, so their moment and levels are left out. Its PAW file is pslibrary's, regenerated with an added f projector that was set by agreement with VASP.", "Sm's empty 4f level may really lie below the conduction band, and narrow the gap.", "The gap in r²SCAN is usually too narrow, unless a real 4f level lies inside it."], "caution": "The crystal's structure or ground state is in some doubt; see the notes after the results.", "values": {"filled_shells": {"Sm 5d": {"electrons_per_atom": 1.2, "centre_eV": -2.17, "lower_mark_eV": -3.2, "upper_mark_eV": -0.8}, "Sc 3d": {"electrons_per_atom": 1.2, "centre_eV": -2.18, "lower_mark_eV": -3.1, "upper_mark_eV": -1.0}, "O 2p": {"electrons_per_atom": 4.9, "centre_eV": -1.58, "lower_mark_eV": -3.0, "upper_mark_eV": -0.4}}, "shares_within_0.3_eV_of_the_valence_band_top_percent": {"O 2p": 95, "Sm 5d": 2, "Sc 3d": 1, "the rest": 3}, "shares_within_0.3_eV_of_the_conduction_band_bottom_percent": {"Sc 3d": 69, "Sm 5d": 22, "O 2p": 7, "the rest": 2}, "shares_of_the_highest_filled_state_percent": {"O 2p": 97, "Sm 5d": 1, "the rest": 2}, "shares_of_the_lowest_empty_state_percent": {"Sc 3d": 83, "Sm 5d": 10, "O 2p": 6, "the rest": 1}}, "structure": {"cell": {"a": 5.774, "b": 7.966, "c": 5.513}, "sites": [["Sm", "4c", 0.0603, 0.25, 0.4825], ["Sc", "4a", 0, 0, 0], ["O", "4c", 0.4542, 0.25, 0.6167], ["O", "8d", 0.1971, 0.5612, 0.6952]], "relaxed_in": "r²SCAN", "starting_structure": "a measured one from the Crystallography Open Database"}, "ground_state": {"method": "r²SCAN", "program": "our DFT code", "energy_above_hull_meV_per_atom": 0, "magnetic_order_without_4f_moments": "none"}, "notes_on_the_results": {"notes": ["The remaining notes are on the crystal's structure and ground state.", "Learned potentials relaxed some other structures of this formula and put them higher, and DFT didn't calculate them, so one may still be lower."]}, "run_times": {"this_property": ["Our DFT code, r²SCAN single point with density of states (20 atoms, 100 k-points, 700-point k-mesh for the density of states): 27 s on 16 vCPUs (AMD EPYC)."]}}